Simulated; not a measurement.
{"formula": "MgO", "space_group": "Fm-3m", "property": "the elastic constants, and the bulk, shear and Young's moduli", "method": {"name": "small strains, starting from the crystal as relaxed in AM05", "program": "VASP 6.6.1", "run_in": "AM05", "as_run": ["VASP strained the relaxed crystal, in AM05."], "in_general": "The cell is strained slightly along each independent direction, its atoms are relaxed, and the elastic constants are read from the stresses, in the ground state's own method and magnetic order. The moduli are Hill's means for a dense polycrystal at 0 K. They say how a perfect crystal gives at first, and nothing of when it yields or breaks. Our DFT code, VASP or ABINIT gives the forces and stresses, and our own scripts fit the constants to them. Outside our DFT code they also relax the atoms, and they correct VASP's stress for its cutoff."}, "notes": ["VASP strained the relaxed crystal, in AM05."], "values": {"bulk_modulus_in_GPa": 154, "shear_modulus_in_GPa": 123, "Young's_modulus_in_GPa": 292}, "structure": {"cell": {"a": 4.223}, "sites": [["Mg", "4a", 0, 0, 0], ["O", "4b", 0.5, 0.5, 0.5]], "relaxed_in": "AM05", "starting_structure": "a measured one from the Crystallography Open Database"}, "notes_on_the_results": {"notes": ["Elastic constants in GPa (atoms relaxed under strains of about 1%): C₁₁ = 284, C₁₂ = 89.0, C₄₄ = 144.", "A polycrystal, by Hill's mean: bulk modulus 154 GPa, shear modulus 123 GPa, Young's modulus 292 GPa, Poisson's ratio 0.18."]}, "run_times": {"this_calculation": ["The learned potential PET-OMat, finite-difference Hessian to precondition DFT's relaxation, 2 runs (2 atoms): 1 s each on 4 vCPUs (AMD EPYC).", "VASP, AM05 relaxation in a fixed cell for the elastic constants, 2 runs (2 atoms, 10×10×10 k-mesh, 1 step): 9 to 10 s each on 16 vCPUs (AMD EPYC).", "Together these used 5.2 vCPU-minutes."]}}